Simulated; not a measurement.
{"material": "amorphous SiO₂/largely crystalline HfO₂ with an oxide layer of 75% Mg and 25% Y", "family": "dipole layers between amorphous silica and largely crystalline hafnia", "design": {"dopant": "Mg", "codopant": "Y", "share": 25}, "added_cations_1e14_per_cm2": {"Mg": 5.44, "Y": 1.81}, "method": "Learned potentials made this structure. NEP89 quenched the two films, and PET-MAD relaxed them, and then, with every mass set to 25 u, melted the middle of the stack at 5000 K, held it at 3200 K for 4.5 ps, cooled it to 1400 K in 9 ps and then to 100 K, and relaxed it. r²SCAN at 500 eV (PAW, Γ point, dipole correction) then relaxed it for up to 12 steps, towards 0.12 eV/Å. Atoms tagged 0 stayed where the potentials put them, and those tagged 2 moved as one body. The undoped stacks' and crystalline oxides' values were calculated beforehand in the DFT code, with the same PAW files. A threshold shift is the vacuum step of a blank, which is the same stack with a layer of HfO₂, less this stack's.", "check_against_measurements": "This method missed its check: for six elements, differences between mean shifts were 0.32 V off, where 0.25 was allowed and predicting no change gives 0.44. That supports a large change's direction, and not its size. The other quantities are unchecked. Measured with Y alone, in other stacks: −0.14 V for 0.1 nm of its oxide, and −0.22 V for 0.7 nm (Zheng et al., IEEE Transactions on Electron Devices, 2022).", "limits": "There is no silicon channel, gate metal or fixed charge, and the layer was put at the interface by hand. The potentials have no explicit long-range electrostatics. PET-MAD's energies favour large dipoles more than r²SCAN's do, so it probably exaggerates differences between layers. The slab's free faces can set its gap. The melt's height is fixed by an assumed volume for each oxide, which the added thickness mostly repeats.", "note": "This is one small glass. Its step scatters from glass to glass by 0.6 to 1.2 V, depending on the layer, so only the mean of many is a prediction. A state's shares are as the DFT code divides it among the atoms, and another division would give other shares.", "zero_of_the_shifts": "The blank only adds HfO₂ to HfO₂, which should shift nothing, yet its vacuum step lies 0.26 ± 0.05 V from that of the stack with no layer, for an unknown cause. So the zero of these shifts is unsure by about that much, and those from the blank were mostly more negative than the measured ones.", "threshold_shift_of_all_cells_V": {"mean": -0.3, "standard_error": 0.068, "cells": 128, "mean_from_the_stack_with_no_layer": -0.035}, "r2SCAN": {"vacuum_step_hafnia_less_silica_eV": -1.925, "slab_gap_eV": 3.63, "highest_filled_state_shares": {"O": 0.95, "Si": 0.04, "Hf": 0.0, "Mg": 0.0, "Y": 0.01}, "lowest_empty_state_shares": {"O": 0.39, "Si": 0.0, "Hf": 0.6, "Mg": 0.0, "Y": 0.0}, "threshold_shift_V": 0.432, "largest_force_left_eV_per_angstrom": 0.086, "dopants": {"Mg": {"effective_coordination_number": 4.03, "oxygen_bond_angstrom": 2.027, "share_of_its_oxygens_on_Si": 0.62, "share_of_its_oxygens_on_Hf": 0.48}, "Y": {"effective_coordination_number": 4.92, "oxygen_bond_angstrom": 2.181, "share_of_its_oxygens_on_Si": 0.36, "share_of_its_oxygens_on_Hf": 0.55}}, "Si_O_Si_bridges": 41, "oxygens_on_one_Si": 14, "O_O_bonds": 0}, "HSE06_on_that_structure": {"vacuum_step_hafnia_less_silica_eV": -2.071, "slab_gap_eV": 4.693}, "structure_from_the_learned_potentials": {"cell_angstrom": [10.5, 10.5, 28.0], "elements": "O Si Si O O Si Si O O Si O O Si O O O O O Si O O O O O O O O O Si O O Si O O O Si Si O O O Si O O O Si O O Si O O Si Si Si O Si O O O O Si O O Si Si Si O Si Si O O O O Hf Hf O Hf Hf O O O Hf Hf O O O O O O O O O O Hf O O O Hf Hf Hf O O O O O O Hf O Hf O O O O O O O O O Hf Hf Hf O O O Hf O O O Hf O O Hf Hf Hf O O Hf O O Hf O O Hf O Hf O O O Mg O O Y O O Mg O Mg Mg Mg Y O Mg", "tags": "10001011111010010011000010101010111011110000100001011100011010100010011012111211221212221212222112122111222112121122222121111112121121222211112211111111111111111", "positions_angstrom": [[10.324, 10.473, 9.942], [2.773, 7.508, 5.945], [5.548, 6.995, 6.749], [3.584, 1.217, 7.69], [1.88, 2.072, 9.682], [3.217, 6.475, 8.455], [9.452, 5.004, 10.431], [3.748, 4.182, 14.612], [2.794, 10.038, 9.588], [3.638, 2.66, 14.265], [7.6, 2.581, 9.191], [2.497, 7.604, 7.544], [1.066, 2.8, 10.931], [8.548, 8.969, 5.787], [0.393, 4.509, 6.524], [0.106, 6.334, 11.178], [6.854, 7.806, 7.261], [10.115, 5.268, 8.887], [3.125, 1.107, 9.234], [5.732, 0.684, 12.608], [9.142, 8.653, 8.357], [6.147, 5.694, 5.988], [2.276, 0.732, 5.558], [8.913, 0.657, 7.324], [10.132, 3.532, 10.665], [10.33, 0.14, 5.18], [0.502, 1.527, 11.964], [8.212, 4.478, 7.231], [9.976, 0.185, 11.551], [4.796, 1.503, 5.408], [8.645, 5.147, 12.219], [2.027, 4.667, 6.477], [2.754, 6.432, 10.02], [10.46, 9.332, 12.368], [5.536, 4.204, 10.509], [0.05, 9.358, 8.778], [6.591, 3.868, 9.344], [4.832, 1.77, 14.893], [2.181, 2.053, 14.56], [2.243, 8.215, 11.585], [6.69, 4.342, 6.688], [7.545, 0.778, 5.064], [4.416, 7.71, 5.793], [2.776, 3.269, 6.068], [5.886, 0.679, 14.308], [5.593, 3.934, 7.83], [2.401, 5.958, 5.51], [9.656, 5.201, 7.339], [9.346, 6.672, 6.728], [8.484, 0.432, 11.953], [8.824, 0.057, 5.792], [4.354, 1.172, 11.877], [1.384, 7.171, 10.566], [0.828, 8.117, 9.439], [1.202, 10.078, 5.885], [2.55, 5.073, 7.966], [4.798, 6.534, 8.109], [1.994, 3.818, 11.718], [4.394, 1.428, 10.281], [6.364, 1.635, 5.821], [7.802, 5.006, 9.91], [6.475, 1.238, 7.403], [8.608, 5.258, 13.867], [3.366, 1.736, 6.175], [7.773, 1.135, 8.386], [0.888, 9.844, 7.476], [3.373, 9.264, 10.904], [8.456, 7.984, 7.053], [6.737, 3.186, 5.576], [3.983, 2.545, 12.629], [7.469, 10.464, 9.386], [1.851, 8.677, 5.292], [4.79, 3.879, 18.689], [4.689, 2.1, 22.51], [3.317, 2.411, 18.651], [9.901, 4.476, 16.701], [1.276, 8.88, 18.736], [2.938, 0.952, 22.934], [0.946, 1.884, 17.472], [6.009, 2.279, 18.314], [2.936, 10.018, 21.407], [6.442, 10.016, 21.405], [4.641, 4.991, 17.079], [4.689, 3.353, 20.929], [0.753, 9.636, 17.014], [6.441, 8.643, 22.875], [9.939, 8.642, 22.887], [8.2, 8.605, 20.924], [3.355, 6.782, 15.374], [2.937, 6.204, 22.936], [6.26, 9.877, 19.301], [4.689, 0.629, 21.12], [9.936, 4.762, 21.411], [8.188, 5.881, 21.116], [6.44, 0.951, 22.933], [1.418, 7.051, 18.186], [8.119, 9.434, 18.636], [4.688, 7.351, 22.507], [5.152, 5.62, 14.663], [1.181, 8.605, 20.924], [8.191, 3.355, 20.927], [7.156, 7.741, 18.054], [8.968, 6.104, 16.844], [3.586, 0.006, 16.742], [1.188, 0.632, 21.118], [2.936, 4.764, 21.414], [4.688, 5.878, 21.121], [1.483, 3.296, 18.695], [6.614, 4.546, 19.309], [6.44, 3.393, 22.882], [5.049, 5.767, 12.722], [8.191, 0.632, 21.115], [8.478, 3.031, 16.795], [9.876, 3.944, 18.844], [1.188, 3.354, 20.931], [2.935, 8.644, 22.875], [6.439, 6.203, 22.934], [8.191, 2.099, 22.509], [6.439, 4.765, 21.411], [7.799, 7.513, 16.099], [4.69, 8.603, 20.924], [2.966, 4.858, 19.229], [10.336, 1.117, 15.069], [1.689, 0.547, 16.084], [8.89, 6.867, 14.231], [9.962, 9.563, 19.359], [8.384, 9.443, 16.538], [8.19, 7.351, 22.507], [8.35, 0.966, 18.241], [9.934, 3.391, 22.885], [8.73, 1.006, 16.168], [4.057, 8.713, 15.749], [1.185, 7.352, 22.508], [1.404, 4.566, 17.038], [9.936, 6.199, 22.936], [9.939, 10.013, 21.409], [9.939, 0.948, 22.936], [1.186, 5.879, 21.12], [7.908, 2.926, 18.781], [4.018, 7.867, 17.671], [5.924, 7.332, 15.512], [2.904, 6.112, 17.25], [2.939, 3.394, 22.886], [1.188, 2.098, 22.513], [7.624, 7.65, 11.532], [2.417, 9.46, 14.803], [4.844, 8.775, 10.805], [5.395, 7.986, 19.033], [7.129, 4.986, 14.503], [2.868, 9.926, 19.365], [4.51, 0.631, 18.549], [7.344, 1.09, 14.808], [3.229, 10.471, 12.103], [0.373, 2.559, 13.816], [9.777, 4.256, 14.554], [1.72, 9.427, 13.095], [9.323, 7.593, 12.39], [6.686, 5.892, 11.49], [6.902, 9.589, 11.145], [5.477, 9.707, 14.734], [3.921, 4.437, 11.671]]}, "structure_after_r2SCAN": {"cell_angstrom": [10.5, 10.5, 28.0], "elements": "O Si Si O O Si Si O O Si O O Si O O O O O Si O O O O O O O O O Si O O Si O O O Si Si O O O Si O O O Si O O Si O O Si Si Si O Si O O O O Si O O Si Si Si O Si Si O O O O Hf Hf O Hf Hf O O O Hf Hf O O O O O O O O O O Hf O O O Hf Hf Hf O O O O O O Hf O Hf O O O O O O O O O Hf Hf Hf O O O Hf O O O Hf O O Hf Hf Hf O O Hf O O Hf O O Hf O Hf O O O Mg O O Y O O Mg O Mg Mg Mg Y O Mg", "tags": "10001011111010010011000010101010111011110000100001011100011010100010011012111211221212221212222112122111222112121122222121111112121121222211112211111111111111111", "positions_angstrom": [[10.343, 10.493, 9.91], [2.773, 7.508, 5.945], [5.548, 6.995, 6.749], [3.584, 1.217, 7.69], [2.026, 2.055, 9.728], [3.217, 6.475, 8.455], [9.49, 4.871, 10.404], [4.085, 4.023, 14.633], [2.9, 10.012, 9.58], [4.061, 2.519, 14.218], [7.618, 2.562, 9.184], [2.497, 7.604, 7.544], [1.131, 2.677, 10.948], [8.548, 8.969, 5.787], [0.393, 4.509, 6.524], [0.278, 6.305, 11.212], [6.854, 7.806, 7.261], [10.115, 5.268, 8.887], [3.233, 1.075, 9.235], [5.98, 0.625, 12.445], [9.142, 8.653, 8.357], [6.147, 5.694, 5.988], [2.276, 0.732, 5.558], [8.913, 0.657, 7.324], [10.277, 3.431, 10.516], [10.33, 0.14, 5.18], [0.573, 1.4, 11.932], [8.212, 4.478, 7.231], [10.032, 0.104, 11.529], [4.796, 1.503, 5.408], [8.873, 4.935, 12.074], [2.027, 4.667, 6.477], [2.804, 6.441, 10.02], [10.576, 9.264, 12.306], [5.532, 4.152, 10.475], [0.05, 9.358, 8.778], [6.589, 3.831, 9.321], [5.306, 1.658, 14.771], [2.644, 1.835, 14.502], [2.36, 8.247, 11.572], [6.69, 4.342, 6.688], [7.545, 0.778, 5.064], [4.416, 7.71, 5.793], [2.776, 3.269, 6.068], [6.288, 0.54, 14.111], [5.593, 3.934, 7.83], [2.401, 5.958, 5.51], [9.656, 5.201, 7.339], [9.346, 6.672, 6.728], [8.534, 0.268, 11.931], [8.824, 0.057, 5.792], [4.592, 1.143, 11.774], [1.464, 7.208, 10.584], [0.844, 8.142, 9.474], [1.202, 10.078, 5.885], [2.55, 5.073, 7.966], [4.798, 6.534, 8.109], [1.999, 3.554, 11.974], [4.562, 1.396, 10.186], [6.364, 1.635, 5.821], [7.823, 4.924, 9.888], [6.475, 1.238, 7.403], [8.983, 5.068, 13.716], [3.366, 1.736, 6.175], [7.773, 1.135, 8.386], [0.888, 9.844, 7.476], [3.503, 9.245, 10.886], [8.456, 7.984, 7.053], [6.737, 3.186, 5.576], [4.293, 2.514, 12.563], [7.473, 10.452, 9.368], [1.851, 8.677, 5.292], [5.354, 3.634, 18.416], [5.26, 1.784, 22.252], [3.865, 2.185, 18.333], [10.395, 4.318, 16.518], [1.842, 8.573, 18.499], [3.509, 0.636, 22.677], [1.402, 1.576, 17.353], [6.562, 2.031, 18.028], [3.507, 9.702, 21.149], [7.012, 9.7, 21.148], [5.221, 4.84, 16.866], [5.259, 3.037, 20.671], [1.272, 9.33, 16.801], [7.012, 8.328, 22.618], [10.51, 8.327, 22.629], [8.77, 8.289, 20.666], [3.769, 6.578, 15.212], [3.507, 5.889, 22.678], [6.814, 9.626, 19.043], [5.26, 0.313, 20.862], [10.507, 4.447, 21.154], [8.759, 5.565, 20.858], [7.01, 0.636, 22.676], [1.856, 6.723, 17.981], [8.678, 9.18, 18.38], [5.259, 7.035, 22.249], [5.555, 5.426, 14.617], [1.751, 8.289, 20.666], [8.762, 3.039, 20.669], [7.654, 7.501, 17.826], [9.46, 5.934, 16.633], [4.089, -0.224, 16.533], [1.758, 0.316, 20.86], [3.506, 4.448, 21.156], [5.258, 5.562, 20.863], [2.01, 3.032, 18.454], [7.177, 4.259, 19.06], [7.011, 3.077, 22.624], [5.263, 5.62, 12.705], [8.762, 0.316, 20.857], [9.043, 2.804, 16.577], [10.415, 3.742, 18.64], [1.758, 3.038, 20.673], [3.505, 8.328, 22.617], [7.009, 5.887, 22.676], [8.762, 1.783, 22.251], [7.009, 4.449, 21.153], [8.234, 7.306, 15.875], [5.26, 8.288, 20.666], [3.529, 4.6, 18.976], [10.842, 0.859, 14.836], [2.183, 0.304, 15.947], [9.252, 6.676, 14.044], [10.526, 9.275, 19.105], [8.868, 9.212, 16.274], [8.761, 7.035, 22.249], [8.893, 0.703, 17.992], [10.505, 3.075, 22.627], [9.213, 0.784, 15.908], [4.476, 8.513, 15.506], [1.756, 7.036, 22.25], [1.912, 4.279, 16.791], [10.506, 5.883, 22.678], [10.51, 9.697, 21.151], [10.509, 0.632, 22.678], [1.757, 5.564, 20.862], [8.465, 2.648, 18.537], [4.417, 7.655, 17.482], [6.334, 7.189, 15.323], [3.372, 5.857, 17.062], [3.509, 3.078, 22.628], [1.758, 1.782, 22.255], [7.787, 7.495, 11.491], [2.835, 9.266, 14.59], [4.945, 8.688, 10.762], [5.895, 7.748, 18.755], [7.527, 4.792, 14.398], [3.422, 9.668, 19.122], [5.055, 0.396, 18.33], [7.761, 0.897, 14.626], [3.43, 10.491, 12.047], [0.933, 2.519, 13.681], [10.195, 4.117, 14.376], [1.822, 9.518, 13.05], [9.514, 7.538, 12.284], [6.783, 5.805, 11.429], [7.012, 9.409, 11.065], [5.875, 9.549, 14.468], [4.009, 4.37, 11.731]]}, "run_times": ["melt and quench of 2 cells with the learned potential PET-MAD, 64 runs (161 atoms): 2,203 to 5,291 s each on 4 vCPUs (AMD EPYC, Intel Xeon).", "r²SCAN relaxation, 128 runs (161 atoms): 107 to 1,640 s each on 16 vCPUs (AMD EPYC, Intel Xeon).", "HSE06 single point, 4 runs (161 atoms): 355 to 599 s each on 16 vCPUs (AMD EPYC)."]}